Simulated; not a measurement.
{"series": "Capture at the (+1/0) level of P_Si in 4H-SiC, alone and with a neighbouring defect", "what_changes": "the neighbour", "about": "These values are gathered from the members' own records, and the series may have further members that aren't given here. A pair of members is compared in the methods that have both. The methods disagree on it if two put it in opposite orders, each by more than any stated margin, and it's otherwise too close to tell if one is within that margin. Signs are counted likewise. A percentage is null where the mean size is within the margin. Agreement between methods doesn't show that they're right.", "quantities": [{"quantity": "the level above the valence band, in eV", "methods_and_checks": ["DFT, in supercells of 120 to 224 sites, with the screened hybrid HSE06, r²SCAN with 1/ε∞ of exact exchange (DD-r²SCAN), the middle-range hybrid HISS and plain r²SCAN. Each has its own band edges and its own curves, along the line between the two charges' minima. A small v is a vacancy. HSE06's levels passed their lab check, missing 55 measured ones, mostly in Si, Ge and GaN, by 0.13 eV on average (10% of the gap), while HISS's and r²SCAN's failed it. HSE06's differences within a host missed by 0.14 eV, nearly their own mean size, its only three in oxides were about 0.4 eV too shallow, and no gate oxide or silicon nitride was checked."], "members": [{"member": "P_Si–v_C", "note": "It lies on the quasi-cubic site of C and the quasi-cubic site of Si. Its own record has further notes.", "HSE06": 2.07, "DD-r²SCAN": 2.15, "r²SCAN": 1.64}, {"member": "P_Si–v_Si", "note": "It lies on the hexagonal site of Si and the quasi-cubic site of Si. Its own record has further notes. The search for starts, in HSE06 or r²SCAN, met a state well under its own lowest P_Si–v_Si(+1), at this charge or another, in which the host had rearranged further or another defect had formed. That state wasn't taken as a start.", "r²SCAN": 0.4}, {"member": "B_C–P_Si", "note": "It lies on the quasi-cubic site of C and the quasi-cubic site of Si. Its own record has further notes. It's outside the gap in r²SCAN.", "DD-r²SCAN": 0.26, "r²SCAN": -0.09}, {"member": "C_Si–P_Si", "note": "It lies on the quasi-cubic site of Si and the quasi-cubic site of Si. 0 is never the stable charge.", "HSE06": 3.0, "DD-r²SCAN": 2.99, "HISS": 3.25, "r²SCAN": 2.46}, {"member": "N_C–P_Si", "note": "It lies on the hexagonal site of C and the quasi-cubic site of Si. +1 is never the stable charge. Its own record has further notes.", "HSE06": 1.98, "DD-r²SCAN": 2.16, "HISS": 2.29, "r²SCAN": 1.64}, {"member": "F_C–P_Si", "note": "It lies on the hexagonal site of Si and the quasi-cubic site of C. Its own record has further notes.", "HSE06": 2.43, "DD-r²SCAN": 2.66, "HISS": 2.87, "r²SCAN": 2.1}, {"member": "Mg_Si–P_Si", "note": "It lies on the quasi-cubic site of Si and the quasi-cubic site of Si.", "DD-r²SCAN": 0.47, "HISS": 0.54, "r²SCAN": 0.08}, {"member": "P_C–P_Si", "note": "It lies on the hexagonal site of C and the quasi-cubic site of Si. +1 is never the stable charge.", "HSE06": 2.46, "DD-r²SCAN": 2.64, "HISS": 2.85, "r²SCAN": 2.09}, {"member": "Cl_C–P_Si", "note": "It lies on the hexagonal site of C and the hexagonal site of Si. Its own record has further notes.", "HSE06": 2.55, "DD-r²SCAN": 2.74, "HISS": 2.96, "r²SCAN": 2.14}, {"member": "P_Si–Sc_Si", "note": "It lies on the quasi-cubic site of Si and the quasi-cubic site of Si. It's outside the gap in r²SCAN.", "HSE06": 0.18, "DD-r²SCAN": 0.34, "HISS": 0.41, "r²SCAN": -0.07}, {"member": "P_Si–Ti_Si", "note": "It lies on the quasi-cubic site of Si and the quasi-cubic site of Si.", "HSE06": 2.44, "DD-r²SCAN": 2.59, "HISS": 2.51}, {"member": "P_Si–V_Si", "note": "It lies on the quasi-cubic site of Si and the quasi-cubic site of Si.", "HSE06": 1.5, "HISS": 1.51, "r²SCAN": 1.3}, {"member": "As_Si–P_Si", "note": "It lies on the hexagonal site of Si and the quasi-cubic site of Si. +1 is never the stable charge. Its own record has further notes.", "HSE06": 2.75, "DD-r²SCAN": 2.88, "HISS": 3.05}]}, {"quantity": "the mean of the two charges' relaxation energies, in eV", "methods_and_checks": ["DFT, in supercells of 120 to 224 sites, with the screened hybrid HSE06, r²SCAN with 1/ε∞ of exact exchange (DD-r²SCAN), the middle-range hybrid HISS and plain r²SCAN. Each has its own band edges and its own curves, along the line between the two charges' minima. A small v is a vacancy. These missed their lab check: 20 in HSE06, mostly in GaN, were too large by 0.17 eV on average (53% of their mean), as an offset and not a factor, though changes within a host were good to 28%."], "members": [{"member": "P_Si–v_C", "note": "It lies on the quasi-cubic site of C and the quasi-cubic site of Si. Its own record has further notes.", "HSE06": 0.52, "DD-r²SCAN": 0.54, "HISS": 0.58, "r²SCAN": 0.49}, {"member": "P_Si–v_Si", "note": "It lies on the hexagonal site of Si and the quasi-cubic site of Si. Its own record has further notes.", "HSE06": 0.27, "r²SCAN": 0.24}, {"member": "B_C–P_Si", "note": "It lies on the quasi-cubic site of C and the quasi-cubic site of Si. Its own record has further notes. DD-r²SCAN's and r²SCAN's rest on an extended curve.", "HSE06": 0.35, "DD-r²SCAN": 0.37, "HISS": 0.46}, {"member": "C_Si–P_Si", "note": "It lies on the quasi-cubic site of Si and the quasi-cubic site of Si. 0 is never the stable charge. HSE06's, DD-r²SCAN's, HISS's and r²SCAN's rest on an extended curve.", "HISS": 1.38}, {"member": "N_C–P_Si", "note": "It lies on the hexagonal site of C and the quasi-cubic site of Si. +1 is never the stable charge. Its own record has further notes.", "HSE06": 0.75, "DD-r²SCAN": 0.78, "HISS": 0.8, "r²SCAN": 0.73}, {"member": "F_C–P_Si", "note": "It lies on the hexagonal site of Si and the quasi-cubic site of C. Its own record has further notes. In r²SCAN the relaxation energy of F_C–P_Si(0) is from a calculated point that the curves leave out, where the carrier has partly spread.", "HSE06": 0.82, "DD-r²SCAN": 0.86, "HISS": 0.95, "r²SCAN": 0.75}, {"member": "Mg_Si–P_Si", "note": "It lies on the quasi-cubic site of Si and the quasi-cubic site of Si.", "HSE06": 0.31, "HISS": 0.43, "r²SCAN": 0.23}, {"member": "P_C–P_Si", "note": "It lies on the hexagonal site of C and the quasi-cubic site of Si. +1 is never the stable charge.", "HSE06": 0.71, "DD-r²SCAN": 0.74, "r²SCAN": 0.63}, {"member": "Cl_C–P_Si", "note": "It lies on the hexagonal site of C and the hexagonal site of Si. Its own record has further notes.", "HSE06": 0.41, "DD-r²SCAN": 0.46, "HISS": 0.51, "r²SCAN": 0.37}, {"member": "P_Si–Sc_Si", "note": "It lies on the quasi-cubic site of Si and the quasi-cubic site of Si.", "HSE06": 0.41, "DD-r²SCAN": 0.43, "HISS": 0.51}, {"member": "P_Si–Ti_Si", "note": "It lies on the quasi-cubic site of Si and the quasi-cubic site of Si.", "HISS": 0.43}, {"member": "P_Si–V_Si", "note": "It lies on the quasi-cubic site of Si and the quasi-cubic site of Si.", "HISS": 0.43}, {"member": "As_Si–P_Si", "note": "It lies on the hexagonal site of Si and the quasi-cubic site of Si. +1 is never the stable charge. Its own record has further notes. HSE06's and DD-r²SCAN's rest on an extended curve.", "DD-r²SCAN": 0.63, "HISS": 0.71}]}, {"quantity": "the classical barrier to capturing an electron, in eV, where the level is in the gap and the curves give one under 2.5", "methods_and_checks": ["DFT, in supercells of 120 to 224 sites, with the screened hybrid HSE06, r²SCAN with 1/ε∞ of exact exchange (DD-r²SCAN), the middle-range hybrid HISS and plain r²SCAN. Each has its own band edges and its own curves, along the line between the two charges' minima. A small v is a vacancy. These missed their lab check: half of 16 in HSE06 were 0.12 to 2.3 eV where the measured activation energy is under 0.09, so a high one doesn't show that the real capture is slow."], "members": [{"member": "P_Si–v_C", "note": "It lies on the quasi-cubic site of C and the quasi-cubic site of Si. Its own record has further notes. HSE06's, DD-r²SCAN's, HISS's and r²SCAN's rest on an extended curve."}, {"member": "P_Si–v_Si", "note": "It lies on the hexagonal site of Si and the quasi-cubic site of Si. Its own record has further notes. HSE06's is over 2.5."}, {"member": "B_C–P_Si", "note": "It lies on the quasi-cubic site of C and the quasi-cubic site of Si. Its own record has further notes. HSE06's is over 2.5."}, {"member": "C_Si–P_Si", "note": "It lies on the quasi-cubic site of Si and the quasi-cubic site of Si. 0 is never the stable charge. HSE06's, DD-r²SCAN's, HISS's and r²SCAN's rest on an extended curve."}, {"member": "N_C–P_Si", "note": "It lies on the hexagonal site of C and the quasi-cubic site of Si. +1 is never the stable charge. Its own record has further notes. HSE06's is not found, as the level stops moving."}, {"member": "F_C–P_Si", "note": "It lies on the hexagonal site of Si and the quasi-cubic site of C. Its own record has further notes. DD-r²SCAN's, HISS's and r²SCAN's rest on an extended curve.", "HSE06": 0.04, "HISS": 0.05, "r²SCAN": 0.0}, {"member": "Mg_Si–P_Si", "note": "It lies on the quasi-cubic site of Si and the quasi-cubic site of Si. HSE06's is over 2.5."}, {"member": "P_C–P_Si", "note": "It lies on the hexagonal site of C and the quasi-cubic site of Si. +1 is never the stable charge. HSE06's, DD-r²SCAN's and HISS's rest on an extended curve.", "HSE06": 0.01, "DD-r²SCAN": 0.04, "HISS": 0.01, "r²SCAN": 0.0}, {"member": "Cl_C–P_Si", "note": "It lies on the hexagonal site of C and the hexagonal site of Si. Its own record has further notes.", "r²SCAN": 0.05}, {"member": "P_Si–Sc_Si", "note": "It lies on the quasi-cubic site of Si and the quasi-cubic site of Si. HSE06's is over 2.5."}, {"member": "P_Si–Ti_Si", "note": "It lies on the quasi-cubic site of Si and the quasi-cubic site of Si. DD-r²SCAN's and r²SCAN's rest on an extended curve.", "r²SCAN": 0.03}, {"member": "P_Si–V_Si", "note": "It lies on the quasi-cubic site of Si and the quasi-cubic site of Si."}, {"member": "As_Si–P_Si", "note": "It lies on the hexagonal site of Si and the quasi-cubic site of Si. +1 is never the stable charge. Its own record has further notes. HSE06's and DD-r²SCAN's rest on an extended curve.", "HSE06": 0.04, "DD-r²SCAN": 0.0, "HISS": 0.0}]}, {"quantity": "the classical barrier to capturing a hole, in eV, where the level is in the gap and the curves give one under 2.5", "methods_and_checks": ["DFT, in supercells of 120 to 224 sites, with the screened hybrid HSE06, r²SCAN with 1/ε∞ of exact exchange (DD-r²SCAN), the middle-range hybrid HISS and plain r²SCAN. Each has its own band edges and its own curves, along the line between the two charges' minima. A small v is a vacancy. These missed their lab check: half of 16 in HSE06 were 0.12 to 2.3 eV where the measured activation energy is under 0.09, so a high one doesn't show that the real capture is slow."], "members": [{"member": "P_Si–v_C", "note": "It lies on the quasi-cubic site of C and the quasi-cubic site of Si. Its own record has further notes. HSE06's is over 2.5."}, {"member": "P_Si–v_Si", "note": "It lies on the hexagonal site of Si and the quasi-cubic site of Si. Its own record has further notes.", "r²SCAN": 0.03}, {"member": "B_C–P_Si", "note": "It lies on the quasi-cubic site of C and the quasi-cubic site of Si. Its own record has further notes. DD-r²SCAN's and HISS's rest on an extended curve.", "HSE06": 0.04, "DD-r²SCAN": 0.0, "HISS": 0.01}, {"member": "C_Si–P_Si", "note": "It lies on the quasi-cubic site of Si and the quasi-cubic site of Si. 0 is never the stable charge. HSE06's rests on an extended curve."}, {"member": "N_C–P_Si", "note": "It lies on the hexagonal site of C and the quasi-cubic site of Si. +1 is never the stable charge. Its own record has further notes."}, {"member": "F_C–P_Si", "note": "It lies on the hexagonal site of Si and the quasi-cubic site of C. Its own record has further notes. In HSE06 the carrier moves to other atoms on the way to the valence band, and the curves follow it."}, {"member": "Mg_Si–P_Si", "note": "It lies on the quasi-cubic site of Si and the quasi-cubic site of Si. DD-r²SCAN's and HISS's rest on an extended curve.", "HSE06": 0.0, "DD-r²SCAN": 0.03, "HISS": 0.02, "r²SCAN": 0.02}, {"member": "P_C–P_Si", "note": "It lies on the hexagonal site of C and the quasi-cubic site of Si. +1 is never the stable charge. HSE06's, DD-r²SCAN's, HISS's and r²SCAN's rest on an extended curve."}, {"member": "Cl_C–P_Si", "note": "It lies on the hexagonal site of C and the hexagonal site of Si. Its own record has further notes. HSE06's, DD-r²SCAN's, HISS's and r²SCAN's rest on an extended curve."}, {"member": "P_Si–Sc_Si", "note": "It lies on the quasi-cubic site of Si and the quasi-cubic site of Si.", "HSE06": 0.03, "DD-r²SCAN": 0.0, "HISS": 0.0}, {"member": "P_Si–Ti_Si", "note": "It lies on the quasi-cubic site of Si and the quasi-cubic site of Si. HSE06's is over 2.5."}, {"member": "P_Si–V_Si", "note": "It lies on the quasi-cubic site of Si and the quasi-cubic site of Si."}, {"member": "As_Si–P_Si", "note": "It lies on the hexagonal site of Si and the quasi-cubic site of Si. +1 is never the stable charge. Its own record has further notes. DD-r²SCAN's rests on an extended curve."}]}]}